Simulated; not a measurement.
{"compound": "WOCl4", "formula": "Cl4OW", "g_per_mol": 341.6, "ligands_with_charges_guessed_from_their_bond_lengths": {"O": "[O-2]", "Cl": "[Cl-]"}, "crystal": "The start is a measured structure (Hess and Hartung, 1966, Zeitschrift fuer Anorganische und Allgemeine Chemie 344 157; COD 1537407). As it's used here, it's in I4 and is made of endless chains, with 1 Cl4OW in a primitive cell.", "method": "Plane-wave PAW DFT in VASP 6.6.1, at 520 eV, without spin–orbit coupling. rev-vdW-DF2 relaxed the crystal, with its cell and in its starting symmetry unless a mode at Γ proved clearly unstable, and the free molecule. r²SCAN-D4, r²SCAN+rVV10 and, in all but the dearest crystals, PBE0-D4 are single points on those structures. The compound is taken to stay this crystal and to evaporate whole: melting, other crystal forms, the loss of a ligand and decomposition weren't calculated, so a value doesn't show that it can be sublimed. Each molecule is in a cube that keeps it over 9 Å from its images, with a dipole correction. The crystal's k-mesh is 4×3×3 for its energies, in a primitive cell of 3.9×6.3×6.3 Å. PBE0's exact exchange is cut off at 7 Å in both phases. No other size of molecule was tried in the vapour. Every method shares rev-vdW-DF2's harmonic vibrations. The crystal has no thermal expansion or disorder, which overstates the entropy of sublimation and the pressure. The gas is ideal, with one conformer and any mirror image. Above its melting point the real pressure is the liquid's, which is lower. The vibrations come from finite differences, of 0.007 Å in the gas and 0.015 Å in the crystal, in a cell of 48 atoms at one k-point, with Phonopy and no dipole–dipole correction. Imaginary modes count as real, and none as under 8 cm⁻¹.", "known_errors": ["In a check against measurements, rev-vdW-DF2 met our marks for enthalpies and temperatures, but missed our mark for changes between like compounds. They're mostly halides, carbonyls, cyclopentadienyls and β-diketonates, with no amide or alkoxide. Some vibrations, single points and gases' shapes were redone after its first scores.", "On 69 measured crystals the enthalpy's mean error was 13% in rev-vdW-DF2, 13% in r²SCAN-D4, 19% in r²SCAN+rVV10 and 11% in PBE0-D4, with biases of +8%, +3%, +17% and +3%. Part of that is the measurements', as two of one compound differ by 13% on average, in the 39 that have several. In rev-vdW-DF2 the change between 92 like pairs was off by 14 kJ/mol (81% of its mean size), with the right sign in 40 of the 53 changes of 10 kJ/mol or more.", "On 29, the kelvins at which a measured pressure is reached were off by 8%, 12%, 8% and 12%, in that order of methods, and the pressures by a mean 1.0, 1.6, 1.0 and 1.7 powers of ten. For the 16 metal-organics, hypothetical packings included, log10 of the calculated pressure over the measured one averaged +1.2, +1.9, +0.1 and +2.4, and 9 M(acac)3's entropies of sublimation were 12 to 20% too high, which r²SCAN+rVV10's high enthalpies offset.", "Hypothetical packings were off by 24% in 25 enthalpies and 15% in 6 temperatures, in rev-vdW-DF2. The worst temperature, ZrBr4's, was off by -44%.", "A second DFT program, our DFT code, repeated 44 early crystals' static energies on the same structures. It differed by a mean 1.5% in r²SCAN+rVV10, but was always lower in rev-vdW-DF2: by 4 to 7% for compounds with carbon, and by up to 18% for halides.", "In small crystals, 680 eV (six tested) or finer grids (five) moved the static energies by 0.6% at most. Another 3 Å on the least vacuum and the mesh's least repeat (eleven) moved them by up to 0.3%, or 2% in SbI3. A larger cell for the vibrations moved six crystals' entropies by up to 1.6%, and their lowest optical modes by up to 7%, but in 39 whose first cell had forces of over 0.04 eV/Å it moved the entropy by up to 6%, and in 17 of those a low mode by 10 to 58%. ", "For a random 30 early molecules of over 35 atoms, a longer search of the gas's shapes, from another seed, gained at most 0.6 kJ/mol (0.3% of the static energy). "], "spin": {"net_unpaired_electrons": "0", "about": "No other spin of the crystal's own molecule was calculated."}, "sublimation": [{"change": "WOCl4, crystal → WOCl4, gas", "static_energy_kJ_per_mol": {"rev-vdW-DF2": 107.7, "r²SCAN-D4": 97.6, "r²SCAN+rVV10": 110.2, "PBE0-D4": 102.3, "range": "12.6 kJ/mol, 12% of their mean size"}, "enthalpy_at_298_K_kJ_per_mol": {"rev-vdW-DF2": 103.0, "r²SCAN-D4": 92.9, "r²SCAN+rVV10": 105.5, "PBE0-D4": 97.6, "range": "12.6 kJ/mol, 13% of their mean size"}, "entropy_at_298_K_and_1_bar_J_per_mol_K": 201, "zero_point_change_kJ_per_mol": -3.0}, {"change": "2 WOCl4, crystal → W2Cl8O2 (the dimer), gas", "static_energy_kJ_per_mol": {"rev-vdW-DF2": 181.9, "r²SCAN-D4": 161.5, "r²SCAN+rVV10": 183.3, "PBE0-D4": 170.1, "range": "21.8 kJ/mol, 13% of their mean size"}, "enthalpy_at_298_K_kJ_per_mol": {"rev-vdW-DF2": 176.9, "r²SCAN-D4": 156.5, "r²SCAN+rVV10": 178.3, "PBE0-D4": 165.1, "range": "21.8 kJ/mol, 13% of their mean size"}, "entropy_at_298_K_and_1_bar_J_per_mol_K": 286, "zero_point_change_kJ_per_mol": -4.4}], "vapour_pressure_over_the_crystal": {"°C": [25, 75, 125, 175], "log10_Pa": {"rev-vdW-DF2": [-2.5, 0.0, 2.0, 3.4], "r²SCAN-D4": [-0.8, 1.6, 3.3, 4.6], "r²SCAN+rVV10": [-3.0, -0.3, 1.6, 3.1], "PBE0-D4": [-1.6, 0.8, 2.7, 4.1], "range": [2.2, 1.9, 1.7, 1.5]}, "K_at_which_it_is_133_Pa_(1_Torr)": {"rev-vdW-DF2": 403, "r²SCAN-D4": 363, "r²SCAN+rVV10": 413, "PBE0-D4": 382, "range": "50 K, 13% of their mean size"}, "share_of_the_molecules_there": {"WOCl4": {"rev-vdW-DF2": 1.0, "r²SCAN-D4": 1.0, "r²SCAN+rVV10": 1.0, "PBE0-D4": 1.0}, "W2Cl8O2 (the dimer)": {"rev-vdW-DF2": 6.9e-06, "r²SCAN-D4": 1.9e-05, "r²SCAN+rVV10": 1.6e-05, "PBE0-D4": 1.5e-05}}}, "parts_of_the_first_static_energy_kJ_per_mol": {"the_D4_term_of_r²SCAN-D4": 40.6, "the_D4_term_of_PBE0-D4": 90.5}, "in_rev-vdW-DF2": {"crystal": {"density_g_per_cm3": 4.046, "lowest_optical_modes_at_Γ_cm-1": "81 111 128 128 137 137 151 209 318 328 328 355", "space_group": "I4", "hall_symbol": "I 4", "cell_Å_and_degrees": [8.489, 8.489, 3.891, 90.0, 90.0, 90.0], "fractional_sites": "W 0.0000 0.0000 0.9912; Cl 0.9294 0.2603 0.9256; O 0.0000 0.0000 0.4458"}, "gas": {"WOCl4": {"search": "The learned potential OrbMol-v2 relaxed 32 shaken starts, with its groups turned and its ligands swung about the metal. DFT relaxed the shape that it has in the crystal's start, and the potential's lowest. They ended within 0.3 kJ/mol.", "net_unpaired_electrons": 0, "ligand_atoms_at_bonding_distance": "W has 4 Cl and 1 O", "dipole_D": 0.76, "symmetry_within_0.3_Å": {"symmetry_number": 4}, "lowest_modes_cm-1": "41 151 151 154 219 249 249 316 375 375 391 1014", "structure_Å": "W 0.028 0.054 -0.136; Cl 1.493 -1.700 0.079; Cl 1.446 1.233 1.230; Cl -1.646 1.410 0.654; Cl -1.600 -1.523 -0.496; O 0.352 0.667 -1.688"}, "W2Cl8O2 (the dimer)": {"search": "The learned potential OrbMol-v2 relaxed 48 shaken starts, with its groups turned and its ligands swung about the metal. DFT relaxed the shape that it has in the crystal's start, and the potential's lowest. They ended within 0.3 kJ/mol.", "net_unpaired_electrons": 0, "ligand_atoms_at_bonding_distance": "W has 4 Cl and 1 O; W has 4 Cl and 2 O", "dipole_D": 4.12, "symmetry_within_0.3_Å": {"symmetry_number": 4}, "lowest_modes_cm-1": "6 7 7 29 53 79 79 90 141 141 150 153", "structure_Å": "W -1.363 -0.042 1.428; W 1.529 0.047 -1.603; Cl -0.369 -1.270 3.079; Cl -0.878 1.805 2.683; Cl -3.094 1.164 0.550; Cl -2.585 -1.911 0.946; Cl 2.622 -1.204 0.001; Cl 2.102 1.935 -0.403; Cl -0.160 1.280 -2.581; Cl 0.360 -1.860 -2.177; O 2.703 0.083 -2.832; O -0.180 -0.006 0.188"}}}, "run_times": ["rev-vdW-DF2 relaxation of a crystal and its cell in VASP (6 atoms): 84 s on 16 vCPUs (AMD EPYC).", "rev-vdW-DF2 force constants of a crystal by finite differences in VASP (48 atoms): 276 s on 16 vCPUs (AMD EPYC).", "phonons and free energies from the force constants, in Phonopy (6 atoms): 3 s on 4 vCPUs (AMD EPYC).", "single points on a crystal, up to r²SCAN+rVV10, in VASP (6 atoms): 61 s on 16 vCPUs (AMD EPYC).", "single points on a crystal, up to PBE0, in VASP (6 atoms): 678 s on 16 vCPUs (AMD EPYC).", "a search of a molecule's shapes, with the learned potential OrbMol-v2, 2 runs (6 to 12 atoms): 20 to 47 s each on 8 vCPUs (AMD EPYC).", "rev-vdW-DF2 relaxation of a molecule in VASP, 4 runs (6 to 12 atoms): 254 to 2,027 s each on 16 vCPUs (AMD EPYC).", "rev-vdW-DF2 force constants of a molecule by finite differences in VASP, 2 runs (6 to 12 atoms): 371 to 1,216 s each on 16 vCPUs (AMD EPYC).", "single points on a molecule, up to r²SCAN+rVV10, in VASP, 2 runs (6 to 12 atoms): 206 to 395 s each on 16 vCPUs (AMD EPYC).", "single points on a molecule, up to PBE0, in VASP, 2 runs (6 to 12 atoms): 75 to 119 s each on 16 vCPUs (AMD EPYC)."]}